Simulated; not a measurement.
{"formula": "Ta5W4Ru", "space_group": "P4/mmm", "property": "plasma frequency and Fermi velocity", "method": {"name": "r²SCAN", "program": "The DFT code and BoltzTraP2 26.3.1", "known_error": "In our tests on 28 metals, its plasma frequencies missed the measured ones by 13% in the median and were mostly too high, most of all in the magnets Fe and FeSn, at 1.7 and 2.6 times the measured."}, "notes": ["BoltzTraP2 interpolated the bands from 814 irreducible k-points. The sums over the Fermi surface are at 300 K, without spin–orbit coupling. The plasma frequency is Drude's, unscreened. All electrons are taken to have one mean free path λ, which isn't calculated. Correlations that make electrons heavier are left out."], "structure": {"cell": {"a": 3.209, "c": 16.104}, "sites": [["Ta", "1a", 0, 0, 0], ["Ta", "2g", 0, 0, 0.202], ["Ta", "2g", 0, 0, 0.401], ["W", "2h", 0.5, 0.5, 0.1005], ["W", "2h", 0.5, 0.5, 0.3024], ["Ru", "1d", 0.5, 0.5, 0.5]], "relaxed_in": "r²SCAN", "starting_structure": "a calculated one from the Open Quantum Materials Database"}, "values": {"plasma_frequency_eV": 5.67, "rms_fermi_velocity_1e5_m_per_s": 6.51, "resistivity_times_mean_free_path_1e-16_ohm_m2": 11.2, "lowest_plasma_frequency_eV": 4.48, "highest_plasma_frequency_eV": 6.18, "resistivity_times_mean_free_path_along_best_axis_1e-16_ohm_m2": 9.45, "resistivity_times_mean_free_path_along_worst_axis_1e-16_ohm_m2": 18.0}, "ground_state": {"method": "r²SCAN", "program": "dft", "energy_above_hull_meV_per_atom": 13, "magnetic_order": "none"}, "notes_on_the_results": {"notes": ["The plasma frequency is 6.18 eV in the ab plane and 4.48 along c, with a root mean square of 5.67. On their own k-mesh, these sums have 0.48 states per eV and atom at the Fermi level.", "The resistivity times λ is 9.45 × 10⁻¹⁶ Ω m² in the ab plane and 18.0 along c, with a harmonic mean of 11.2."]}, "run_times": {"this_property": ["r²SCAN single point with band energies (10 atoms, 288 k-points, bands at 57 k-points): 17 s on 4 vCPUs (AMD EPYC).", "r²SCAN single point with band energies, 6 runs (10 atoms, 288 k-points): from 10 s (bands at 132 k-points) to 24 s (bands at 320 k-points) on 16 vCPUs (AMD EPYC), summing to 1.9 min.", "BoltzTraP2, band interpolation and Boltzmann transport, 4 runs (10 atoms, 12 bands): from 9 s (132 irreducible k-points) to 16 s (814 irreducible k-points) on 4 vCPUs (AMD EPYC), summing to 46 s.", "Together these used 34 vCPU-minutes."]}}